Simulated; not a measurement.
{"formula": "Na4ZnPd3O8", "space_group": "C2/m", "property": "Bader charges", "method": {"name": "r²SCAN, with Bader's analysis of the density", "program": "our DFT code", "known_error": "In our tests on over 100 crystals, our DFT code's and VASP's mean charges of an element differed by 0.01 e in the median, and by about 0.3 e at most, in perchlorates, where our DFT code's match a calculation with all the electrons."}, "notes": ["Sites are numbered by element in the order of the structure's list, and are given only where an element's atoms differ by 0.05 e or more.", "A Bader charge is not an oxidation state: in a salt it's usually smaller, and in an alloy it also counts how the atoms share the space.", "Our own script averages the atoms' charges, and gives any maximum of the density on a bond between two like atoms of a non-metal or metalloid to those atoms.", "The remaining notes are on the crystal's structure and ground state.", "The gap of an oxide of Zn, Cd, In or tetravalent Sn in r²SCAN is often half the real one."], "values": {"mean_charges_e": {"Na": 0.87, "Zn": 1.27, "Pd": 1.25, "O": -1.06}, "charges_of_unlike_sites_e": {"Pd1": 0.88, "Pd2": 1.43}, "mean_basin_volumes_Å3": {"Na": 7.9, "Zn": 10.5, "Pd": 12.7, "O": 12.8}}, "structure": {"cell": {"a": 11.499, "b": 6.04, "c": 6.139, "beta": 121.18}, "sites": [["Na", "2a", 0, 0, 0], ["Na", "2b", 0, 0.5, 0], ["Na", "4f", 0.25, 0.25, 0.5], ["Zn", "2c", 0, 0, 0.5], ["Pd", "2d", 0, 0.5, 0.5], ["Pd", "4e", 0.25, 0.25, 0], ["O", "4i", 0.2224, 0, 0.1871], ["O", "4i", 0.2535, 0, 0.7826], ["O", "8j", 0.0433, 0.2546, 0.7537]], "relaxed_in": "r²SCAN", "starting_structure": "a calculated one from the Alexandria database"}, "ground_state": {"method": "r²SCAN", "program": "our DFT code", "energy_above_hull_meV_per_atom": 46, "magnetic_order": "none"}, "run_times": {"this_property": ["Our DFT code, r²SCAN single point with Bader charges (16 atoms, 200 k-points): 49 s on 4 vCPUs (Intel Xeon)."]}}